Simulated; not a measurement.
{"formula": "BaSrPtAg", "space_group": "F-43m", "property": "optical response and colour of a metal", "method": {"name": "r²SCAN", "program": "dft", "known_error": "In our tests on 21 metals, its reflectance near 633 nm missed the measured one by 4 percentage points in the median, but by 19 to 28 in copper, TiN and AuAl₂, and in an earlier test by 38 in VN."}, "notes": ["The spectrum is that of independent particles, without local fields or spin–orbit coupling. The free electrons' damping isn't calculated, but taken as 0.1 eV. The transitions between bands are smeared by 0.1 eV, and their lifetimes, which would smooth peaks and dips, are left out.", "A reflectance is a flat surface's at normal incidence, and the colour is that of its mirror reflection in daylight. They and ε are means over polarisations. The film is free-standing and has that mean ε, and the sunlight is AM1.5G. The sphere is far smaller than the wavelength, and a value for a range is a mean over photon energy. The dip is the lowest clear local minimum from 390 to 750 nm, and its place is only rough.", "r²SCAN puts the filled d bands of Ag too high, so any transitions from them begin too low, in a true metal by some tenths of an eV.", "The lowest plasmon is taken as the first energy at which ε₁ rises through zero with an ε₂ under 2, or under 5 if that zero is sharp. The strongest peak of energy loss can lie far higher."], "structure": {"cell": {"a": 7.692}, "sites": [["Ba", "4a", 0, 0, 0], ["Sr", "4b", 0.5, 0.5, 0.5], ["Pt", "4c", 0.25, 0.25, 0.25], ["Ag", "4d", 0.75, 0.75, 0.75]], "relaxed_in": "r²SCAN", "starting_structure": "a calculated one from the Alexandria database"}, "values": {"unscreened_plasma_energy_of_free_electrons_eV": 4.28, "lowest_plasmon_eV": 1.2, "interband_onset_eV": null, "width_of_clear_window_above_plasmon_eV": 0.0, "reflectance_percent": {"450 nm": 49, "550 nm": 48, "633 nm": 49, "650 nm": 49}, "permittivity_at_633_nm": {"ε1": 4.3, "ε2": 18}, "dip_in_reflectance": {"wavelength_nm": 520, "reflectance_percent": 45}, "interband_ε2": {"0.5 eV": 12, "0.75 eV": 4.5, "1 eV": 2.9, "1.25 eV": 3.0, "1.5 eV": 5.8, "2 eV": 18, "3 eV": 9.2, "5 eV": 3.0}, "colour_CIELAB": {"L*": 75, "a*": 2, "b*": -1, "C*": 3}, "sunlight_absorbed_by_an_opaque_piece_percent": 51, "daylight_through_a_10_nm_film_percent": 29, "absorption_of_a_small_sphere_in_water_um2_per_um3": {"400 to 700 nm": 19, "700 to 1350 nm": 11}, "mean_interband_ε2_from_800_to_2500_nm": 4.6}, "ground_state": {"method": "r²SCAN", "program": "dft", "energy_above_hull_meV_per_atom": 105, "magnetic_order": "none"}, "notes_on_the_results": {"notes": ["With the transitions between bands, the lowest plasmon lies at 1.20 eV, where the mean ε₁ rises through zero and ε₂, with the free electrons' part, is 3.8. With such a loss a zero counts only if its width is under a fifth of its energy, and this one's width is 0.21 eV, which depends on the assumed damping.", "Up to 8 eV, the mean ε₂ of the transitions between bands has local peaks of 19 at 1.9 eV and 6.3 at 5.4 eV. It is already over 1 at 0.3 eV, the lowest energy that is looked at, so no onset is given. It is over 1 at the plasmon, so no clear window, in which it would stay under 1, opens there.", "Between 0.5 and 5 eV, a small sphere of it in water absorbs with its most prominent peak at 4.84 eV, where its cross-section for each volume is 89 μm² per μm³ and ε is −0.79 + 3.8i. The sphere's plasmon needs ε₁ near −3.5 and a small ε₂."]}, "run_times": {"this_property": ["r²SCAN single point with independent-particle optics (4 atoms, 8×8×8 k-mesh, 77 bands, k·p interpolation between the k-points): 38 s on 4 vCPUs (Intel Xeon)."]}}